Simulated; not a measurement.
{"formula": "RhAl", "space_group": "Pm-3m", "property": "relaxed structure and formation energy", "method": {"name": "r²SCAN", "program": "dft", "known_error": "On alloys and other crystals with few anions or none in our tests, it missed measured formation enthalpies by 0.05 eV per atom and volumes by 1.5% on average."}, "notes": ["A learned potential took the relaxation's first steps, and DFT finished it. No distortion of lower symmetry was looked for, except any that an order of spins or orbitals brings, so the crystal may be unstable against one.", "The hull is built from a list of measured and predicted phases of these elements, in the same method. Most of those were relaxed by a learned potential and then loosely by DFT, which in a few left the potential's cell as it was.", "In our tests the cohesive energies of 22 transition metals missed by 0.4 eV per atom on average, and a compound carries its elements' errors in proportion.", "The states at the Fermi level are averaged over about 0.1 eV.", "The formation energy is relative to fcc Rh and fcc Al.", "Our list of phases has no other structure of this formula, so none was compared."], "values": {"formation_energy_eV_per_atom": -1.167, "energy_above_hull_meV_per_atom": 0, "cohesive_energy_eV_per_atom": 5.68, "band_gap_eV": 0.0, "states_at_fermi_level_per_eV_per_atom": 0.22, "unenhanced_sommerfeld_coefficient_mJ_per_K2_per_mol_of_atoms": 0.51, "density_g_per_cm3": 8.17, "volume_Å3_per_atom": 13.2, "magnetic_order": "none", "dimensions_of_bonding": 3, "is_polar": false, "nearest_neighbours_Å": {"Rh–Al": 2.58}, "neighbours": {"Rh": "8 Al at 2.58 Å and 6 Rh at 2.98 Å", "Al": "8 Rh at 2.58 Å and 6 Al at 2.98 Å"}, "lowest_mixture_of_other_formulas": [{"formula": "Rh5Al6", "space_group": "Immm", "share_of_atoms": 0.786, "formation_energy_eV_per_atom": -1.064, "structure_is_from": "Alexandria"}, {"formula": "Rh2Al", "space_group": "Pnma", "share_of_atoms": 0.214, "formation_energy_eV_per_atom": -0.715, "structure_is_from": "OQMD"}], "energy_above_that_mixture_meV_per_atom": -177}, "measured": ["The measured enthalpy of formation is −1.102 ± 0.017 eV per atom, by direct synthesis calorimetry, taken here to be of the form with space group Pm-3m (Jung and Kleppa, Metallurgical Transactions B, 1992).", "The measured melting point is 2333 K, by differential thermal analysis (Khoruzhaya et al., Powder Metallurgy and Metal Ceramics, 2006).", "A measured enthalpy of formation is usually for about 298 K, and from the elements in their standard states. It includes zero-point motion and the heat that the compound and its elements take up from 0 K, which a calculated formation energy leaves out.", "Measured: density 8.1 g/cm³ (X-ray).", "Measured: formation enthalpy -212.7 kJ/mol (powder, direct synthesis calorimetry)."], "structure": {"cell": {"a": 2.978}, "sites": [["Rh", "1a", 0, 0, 0], ["Al", "1b", 0.5, 0.5, 0.5]], "relaxed_in": "r²SCAN", "before_relaxation": {"source": "a calculated one from the Materials Project", "space_group": "Pm-3m", "cell": {"a": 2.977}, "sites": [["Rh", "1a", 0, 0, 0], ["Al", "1b", 0.5, 0.5, 0.5]]}}, "notes_on_the_results": {"notes": ["The relaxed crystal is itself among the listed phases, one from the Materials Project, and the Materials Project or the COD lists a sample in its space group.", "No lower state came from starting with parallel spins."]}, "run_times": {"relaxation_and_ground_state": ["r²SCAN single point, 4 runs (2 atoms): from 1 s (2,048 k-points, light settings) to 6 s (2,048 k-points, spin-polarised, light settings) on 4 vCPUs, summing to 13 s.", "r²SCAN relaxation, 2 runs (2 atoms): 4 s (3,456 k-points, 4 steps) and 7 s (8,788 k-points, 2 steps) on 4 vCPUs (AMD EPYC).", "r²SCAN single point with band energies (2 atoms, 13×13×13 k-mesh, bands at 288 k-points): 3 s on 4 vCPUs (AMD EPYC).", "Together these used 1.8 vCPU-minutes."]}}